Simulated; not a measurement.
{"formula": "C9H10Br3NO", "space_group": "P-1", "property": "band gap", "method": {"name": "HSE06, without phonons or spin–orbit coupling, but for the values that name the coupling", "program": "dft", "known_error": "In our tests on crystals of molecules or rare-gas atoms, HSE06's gap was 2 to 4.6 eV narrower than our G₀W₀'s and 3.8 narrower than one measured band gap, though 0.3 above one edge of absorption."}, "notes": ["Coordinates of k are in the reciprocal axes of the conventional cell."], "structure": {"cell": {"a": 7.015, "b": 7.867, "c": 10.521, "alpha": 77.56, "beta": 79.49, "gamma": 66.96}, "sites": [["C", "2i", 0.0177, 0.4159, 0.2037], ["C", "2i", 0.0553, 0.1288, 0.7544], ["C", "2i", 0.1416, 0.5422, 0.677], ["C", "2i", 0.1491, 0.8303, 0.1552], ["C", "2i", 0.1599, 0.2488, 0.7899], ["C", "2i", 0.2079, 0.6299, 0.1342], ["C", "2i", 0.2432, 0.3601, 0.6772], ["C", "2i", 0.2547, 0.3197, 0.2306], ["C", "2i", 0.318, 0.478, 0.2419], ["H", "2i", -0.0008, 0.6524, 0.9618], ["H", "2i", 0.0251, 0.1711, 0.652], ["H", "2i", 0.1265, 0.924, 0.0614], ["H", "2i", 0.1526, -0.0195, 0.768], ["H", "2i", 0.2707, 0.8482, 0.1967], ["H", "2i", 0.254, 0.5199, 0.3384], ["H", "2i", 0.2827, 0.1618, 0.8527], ["H", "2i", 0.2985, 0.605, 0.0395], ["H", "2i", 0.3739, 0.2977, 0.608], ["H", "2i", 0.4864, 0.4404, 0.2311], ["O", "2i", 0.0443, 0.6796, 0.8666], ["N", "2i", 0.0057, 0.607, 0.1364], ["Br", "2i", 0.2194, 0.7288, 0.5612], ["Br", "2i", 0.3177, 0.1218, 0.3824], ["Br", "2i", 0.4177, 0.2051, 0.0762]], "relaxed_in": "r²SCAN+rVV10", "starting_structure": "a measured one from the Crystallography Open Database"}, "values": {"band_gap_eV": 4.58, "gap_type": "indirect", "valence_top_at": "zone-boundary point k = (0.5, 0.5, 0.5)", "conduction_bottom_at": "zone-boundary point k = (0.5, 0.5, 0)", "least_direct_gap_eV": 4.65, "least_direct_gap_at": "zone-boundary point k = (0.5, 0.5, 0)", "band_gap_with_spin_orbit_eV": 4.58}, "ground_state": {"method": "r²SCAN+rVV10", "program": "dft", "energy_above_hull_meV_per_atom": 275, "band_gap_eV": 3.53, "magnetic_order": "none"}, "notes_on_the_results": {"notes": ["Spin–orbit coupling doesn't change the gap in r²SCAN on this structure, and so is taken not to change HSE06's."]}, "run_times": {"this_property": ["HSE06 single point with band energies (48 atoms, 12 k-points, bands at 6 k-points): 16 s on 16 vCPUs (AMD EPYC).", "r²SCAN single point, 2 runs (48 atoms): 6 s (18 k-points) and 18 s (90 k-points) on 16 vCPUs (AMD EPYC).", "r²SCAN single point with band energies, 2 runs (48 atoms, 18 k-points): 7 s (bands at 14 k-points) and 22 s (bands at 94 k-points) on 16 vCPUs (AMD EPYC).", "r²SCAN+SOC single point with band energies (48 atoms, 18 k-points, with a search for the band edges over many further k-points): 20 s on 16 vCPUs (AMD EPYC).", "Together these used 24 vCPU-minutes.", "Of these, the runs added for a study of the band edges with spin–orbit coupling (methods run: r²SCAN, r²SCAN+SOC) used 19 vCPU-minutes.", "A calculation may also rest on runs that weren't added for it."]}}